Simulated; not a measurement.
{"step": "Rh(hfac)(CO)2* → Rh(hfac)(CO)* + CO*", "abbreviations": {"hfac": "hexafluoroacetylacetonate, C5HO2F6"}, "face": "Rh(211)", "about": "Part of a network of reactions for the thermal atomic layer deposition of Rh on itself. The slab was cut from the crystal at rev-vdW-DF2's lattice (a = 3.811 Å), and is 8.4 Å thick, with its lowest 50% of atoms held. It has (111) terraces three atoms wide, between (100) steps. In rev-vdW-DF2's tests of this slab with Cl, CO and an adatom, a finer k-mesh than the energies' moved an energy of adsorption by up to 0.02 eV (1.3%), a wider cell (where the site was the same) by 0.006 eV (0.4%), and more held layers by 0.03 eV (1.7%), where the percentages are of those energies' mean size. The clean slab has no moment in rev-vdW-DF2, but r²SCAN+rVV10 has a magnetic state that is 2 meV an atom lower, which isn't used.", "method": "Plane-wave PAW DFT in our DFT code. rev-vdW-DF2 made the structures and vibrations, from starts that learned potentials proposed, and r²SCAN+rVV10, optB88-vdW and RPBE are single points on those structures. optB88-vdW is close kin to rev-vdW-DF2, so their agreement shows little, and RPBE has no dispersion, so it binds large fragments too weakly. A star marks what is adsorbed. Each fragment is alone in its cell on a clean face, where a film that grows is crowded and rough. Energies are electronic, with no zero-point energy unless they say so. The slab is Rh120, with its lowest 60 atoms held, in a cell of 1.78 nm² by 25 Å, with a dipole correction. Its k-mesh is 2×2 shifted for structures and 2×2 shifted for energies, which are extrapolated from a Gaussian smearing of 0.2 eV. Each energy had a search for lower electronic states. rev-vdW-DF2's also tested for a magnet, and the other methods have spin only where it found one. Wavenumbers are with the slab held still, so by the reduced mass the stretch of a bond to one of its atoms is too low, by up to about half where that atom is much the lighter. Reactants and products are each at their lowest found, and apart, from runs that aren't among those timed here. For a metal complex that any cycle doses, a whole silane, H2, O2, O3 and N2O, that is only among the forms in which it lands from the gas. Free molecules and solids were relaxed in rev-vdW-DF2 too, in cells and meshes of their own, and each method has one cutoff for them and the slab. Atoms count as bonded within 1.22 times the sum of their covalent radii plus 0.1 Å, and hollows of different stacking aren't told apart.", "search": "The learned potential PET-MAD began 18 scans and 40 guesses with the bonds half made, and refined the lowest, which it also tried at 24 other places. Another learned potential climbed from 32 copies of the lowest tops. DFT tried 4 of the lowest paths, and a lower one may exist. Moves between sites and conformers are taken to be faster than the step. One calculator jumped between all these structures, which is the likely cause of any warning on its trajectory's energy.", "known_errors": ["Against 15 barriers of small molecules on Ru, Rh, Ir and NiAl, derived from measurements (three are those of functionals that match molecular beams, one of them RPBE), the mean absolute error was 0.41 eV (46% of the mean size) in rev-vdW-DF2, 0.50 (55%) in r²SCAN+rVV10, 0.35 (39%) in optB88-vdW and 0.16 (18%) in RPBE. On average rev-vdW-DF2 put the 7 from the gas 0.56 eV (77%) too low, the 5 splittings on the surface 0.29 eV (31%) too low and the 3 recombinations 0.28 eV (22%) too high. In rev-vdW-DF2, 29 differences between them of over 0.2 eV (0.87 on average) were 58% off, and 86% had the right sign. So rev-vdW-DF2 missed our pass mark (0.2 eV and 25%, with differences under 50% off and 85% right in sign). RPBE met it. Trends between faces are barely tested. No measured case had a halogen, a precursor or a large ligand, or was on Mo or a silicide.", "In all 26 whole reactions that were checked against tabulated enthalpies (of metal halides, carbonyls and RuO₄), all four methods put the way from the gaseous precursor to the film too far uphill, by a mean 1.6 to 1.9 eV a molecule (47% to 57% of the mean size). Their spread doesn't show this error, and how it's shared among the steps is unknown.", "A random 162 steps were searched again on PET-MAD alone, about three times as hard and from another seed. In rev-vdW-DF2 its top was over 0.1 eV lower (about 14% of a typical barrier) in 24, and that much higher in 11. Only 10 of the lower ones were converged saddles that lead to the products, and those were at most 0.5 eV lower.", "As a test of the program alone, VASP made r²SCAN+rVV10 single points on the same structures for 1099 steps of smaller fragments without spin. Its barriers differed from our DFT code's by a mean 0.004 eV (0.6% of their mean size), and by at most 0.03."], "outcome": "The top is a saddle that was converged on DFT's forces, with a negative curvature along its mode. DFT relaxations from its two sides gave the structures before and after it. Those could stop at 0.05 eV/Å, so either may be a shelf and no true minimum.", "top_above_the_free_molecule_eV": {"rev-vdW-DF2": -3.77, "r²SCAN+rVV10": -4.64, "optB88-vdW": -3.74, "RPBE": -0.91, "range": "3.73 eV, 114% of their mean size (0.90 eV without RPBE)", "signs": "agree"}, "reaction_energy_eV": {"rev-vdW-DF2": -0.34, "r²SCAN+rVV10": -0.34, "optB88-vdW": -0.32, "RPBE": -0.48, "range": "0.16 eV, 43% of their mean size (0.02 eV without RPBE)", "signs": "agree"}, "in_rev-vdW-DF2": {"apart": {"Rh(hfac)(CO)2*": "Rh to 5 Rh; C to 1 Rh (×4); O to 1 Rh", "Rh(hfac)(CO)*": "Rh to 5 Rh; C to 1 Rh (×3); O to 1 Rh", "CO*": "C to 2 Rh"}, "along_the_path": {"before": {"eV_against_the_top_on_the_structures_mesh": -0.1, "parting_Rh1–C4_Å": 2.04, "bonded": "Rh to 5 Rh; C to 1 Rh (×5); O to 1 Rh (×2)"}, "top": {"eV_against_the_top_on_the_structures_mesh": 0.0, "parting_Rh1–C4_Å": 2.53, "bonded": "Rh to 5 Rh; C to 1 Rh (×5); O to 1 Rh (×2)"}, "after": {"eV_against_the_top_on_the_structures_mesh": -0.26, "parting_Rh1–C4_Å": 3.38, "bonded": "Rh to 5 Rh; C to 1 Rh (×3); C to 2 Rh (×2); O to 1 Rh (×2)"}}, "at_the_top": {"bonds_to_the_slab_Å": {"Rh1–Rh(s)": [2.68, 2.73, 2.79, 2.8, 2.94], "C2–Rh(s)": [1.97], "C4–Rh(s)": [1.86], "O6–Rh(s)": [2.3], "C7–Rh(s)": [2.12], "C8–Rh(s)": [2.27], "C10–Rh(s)": [2.15], "O11–Rh(s)": [2.21]}, "own_bonds_Å": {"Rh1–C2": 1.97, "C2–O3": 1.18, "Rh1–C4": 2.53, "C4–O5": 1.16, "Rh1–O6": 2.22, "O6–C7": 1.38, "C7–C8": 1.46, "C8–C10": 1.45, "Rh1–O11": 2.35, "C10–O11": 1.35, "C10–C12": 1.53, "C12–F13": 1.35, "C12–F14": 1.37, "C12–F15": 1.35, "C7–C16": 1.53, "C16–F17": 1.36, "C16–F18": 1.36, "C16–F19": 1.35}, "bader_charge_e": -1.18, "bader_charges_e": {"Rh1": 0.47, "C2": 0.83, "O3": -1.06, "C4": 0.89, "O5": -1.08, "O6": -1.0, "C7": 0.5, "C8": -0.1, "C10": 0.55, "O11": -0.99, "C12": 1.73, "F13": -0.61, "F14": -0.63, "F15": -0.63, "C16": 1.74, "F17": -0.64, "F18": -0.63, "F19": -0.61}, "work_function_eV": {"clean": 5.14, "with_it": 5.66}, "d_band_centre_of_the_bonded_atoms_when_clean_eV": -1.74, "largest_move_of_a_slab_atom_Å": 0.22, "wavenumbers_cm-1": "114i 36 40 48 49 53 54 59 78 86 108 114 131 158 187 197 205 232 242 248 284 314 318 332 356 365 375 390 420 424 433 442 488 508 544 558 611 628 667 721 759 786 863 968 984 1043 1067 1088 1104 1159 1184 1205 1235 1389 1803 1920 3076", "structure_Å": "Rh1 0.00 0.00 1.00; C2 -0.94 -1.57 1.74; O3 -0.81 -2.16 2.76; C4 -1.82 1.54 1.85; O5 -1.55 1.90 2.92; O6 1.41 1.72 1.16; C7 2.66 1.86 1.70; C8 3.52 0.70 1.95; H9 4.34 0.90 2.65; C10 3.17 -0.70 1.81; O11 1.99 -1.19 1.34; C12 3.78 -1.63 2.86; F13 2.99 -1.68 3.96; F14 3.90 -2.92 2.41; F15 5.01 -1.23 3.25; C16 2.65 2.88 2.84; F17 2.04 4.04 2.49; F18 3.90 3.19 3.25; F19 1.97 2.40 3.91; Rh(s) -0.37 1.55 -1.46; Rh(s) 0.16 -1.12 -1.43; Rh(s) 2.02 0.68 -0.81; Rh(s) -2.42 1.12 0.14; Rh(s) -2.01 -1.61 0.09; Rh(s) 3.87 2.42 0.05; Rh(s) 4.41 -0.27 0.10; Rh(s) 2.54 -1.99 -0.64"}}, "notes": ["Whatever has over nine atoms other than H is in a wider cell than the rest. Each energy is taken against its own cell's clean slab."], "run_times": ["a search for a fragment's poses with the learned potential PET-MAD (139 atoms): 3,197 s on 16 vCPUs (Intel Xeon).", "a search for a step's saddles with the learned potential PET-MAD (139 atoms): 1,406 s on 16 vCPUs (AMD EPYC).", "rev-vdW-DF2 search for a saddle and its ends in our DFT code, with the learned potential PET-MAD choosing the steps, 2 runs (139 atoms): 1,496 to 2,541 s each on 16 vCPUs (AMD EPYC).", "rev-vdW-DF2 relaxation of a slab in our DFT code (120 atoms): 124 s on 16 vCPUs (AMD EPYC).", "rev-vdW-DF2 single point on a slab in our DFT code, with a search for lower electronic states, 3 runs (120 to 139 atoms): 351 to 678 s each on 16 vCPUs (AMD EPYC, Intel Xeon).", "r²SCAN+rVV10 single point on a slab in our DFT code, with a search for lower electronic states, 2 runs (120 to 139 atoms): 295 to 660 s each on 16 vCPUs (AMD EPYC, Intel Xeon).", "optB88-vdW single point on a slab in our DFT code, with a search for lower electronic states, 2 runs (120 to 139 atoms): 85 to 248 s each on 16 vCPUs (AMD EPYC, Intel Xeon).", "RPBE single point on a slab in our DFT code, with a search for lower electronic states, 2 runs (120 to 139 atoms): 151 to 174 s each on 16 vCPUs (AMD EPYC, Intel Xeon).", "searches for saddles and their ends with a learned potential, and not DFT (139 atoms): 58 s on one shared H100.", "rev-vdW-DF2 force constants of an adsorbate by finite differences in our DFT code, 4 runs (139 atoms): 1,282 to 4,227 s each on 16 vCPUs (AMD EPYC, Intel Xeon)."]}